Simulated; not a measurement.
{"step": "Mo(C2H4)F4* → MoF4* + C2H4*", "face": "Mo(110)", "about": "Part of a network of reactions for the thermal atomic layer deposition of Mo on itself. The slab was cut from the crystal at rev-vdW-DF2's lattice (a = 3.149 Å), and is 6.7 Å thick, with its lowest 50% of atoms held. In rev-vdW-DF2's tests of this slab with Cl, CO and an adatom, a finer k-mesh than the energies' moved an energy of adsorption by up to 0.03 eV (1.5%), a wider cell (where the site was the same) by 0.02 eV (0.8%), and more held layers by 0.02 eV (0.9%), where the percentages are of those energies' mean size. ", "method": "Plane-wave PAW DFT in our DFT code. rev-vdW-DF2 made the structures and vibrations, from starts that learned potentials proposed, and r²SCAN+rVV10, optB88-vdW and RPBE are single points on those structures. optB88-vdW is close kin to rev-vdW-DF2, so their agreement shows little, and RPBE has no dispersion, so it binds large fragments too weakly. A star marks what is adsorbed. Each fragment is alone in its cell on a clean face, where a film that grows is crowded and rough. Energies are electronic, with no zero-point energy unless they say so. The slab is Mo64, with its lowest 32 atoms held, in a cell of 1.12 nm² by 25 Å, with a dipole correction. Its k-mesh is 2×2 shifted for structures and 3×3 for energies, which are extrapolated from a Gaussian smearing of 0.2 eV. Each energy had a search for lower electronic states. rev-vdW-DF2's also tested for a magnet, and the other methods have spin only where it found one. Wavenumbers are with the slab held still, so by the reduced mass the stretch of a bond to one of its atoms is too low, by up to about half where that atom is much the lighter. Reactants and products are each at their lowest found, and apart, from runs that aren't among those timed here. Atoms count as bonded within 1.22 times the sum of their covalent radii plus 0.1 Å, and hollows of different stacking aren't told apart.", "search": "The learned potential PET-MAD began 32 scans, and refined the lowest, which it also tried at 24 other places. Another learned potential climbed from 32 copies of the lowest tops. DFT tried 2 of the lowest paths, and a lower one may exist. Moves between sites and conformers are taken to be faster than the step. One calculator jumped between all these structures, which is the likely cause of any warning on its trajectory's energy.", "known_errors": ["Against 15 barriers of small molecules on Ru, Rh, Ir and NiAl, derived from measurements (three are those of functionals that match molecular beams, one of them RPBE), the mean absolute error was 0.41 eV (46% of the mean size) in rev-vdW-DF2, 0.50 (55%) in r²SCAN+rVV10, 0.35 (39%) in optB88-vdW and 0.16 (18%) in RPBE. On average rev-vdW-DF2 put the 7 from the gas 0.56 eV (77%) too low, the 5 splittings on the surface 0.29 eV (31%) too low and the 3 recombinations 0.28 eV (22%) too high. In rev-vdW-DF2, 29 differences between them of over 0.2 eV (0.87 on average) were 58% off, and 86% had the right sign. So rev-vdW-DF2 missed our pass mark (0.2 eV and 25%, with differences under 50% off and 85% right in sign). RPBE met it. Trends between faces are barely tested. No measured case had a halogen, a precursor or a large ligand, or was on Mo or a silicide.", "In all 26 whole reactions that were checked against tabulated enthalpies (of metal halides, carbonyls and RuO₄), all four methods put the way from the gaseous precursor to the film too far uphill, by a mean 1.6 to 1.9 eV a molecule (47% to 57% of the mean size). Their spread doesn't show this error, and how it's shared among the steps is unknown.", "A random 162 steps were searched again on PET-MAD alone, about three times as hard and from another seed. In rev-vdW-DF2 its top was over 0.1 eV lower (about 14% of a typical barrier) in 24, and that much higher in 11. Only 10 of the lower ones were converged saddles that lead to the products, and those were at most 0.5 eV lower.", "As a test of the program alone, VASP made r²SCAN+rVV10 single points on the same structures for 1099 steps of smaller fragments without spin. Its barriers differed from our DFT code's by a mean 0.004 eV (0.6% of their mean size), and by at most 0.03."], "outcome": "The top is a saddle that was converged on DFT's forces, with a negative curvature along its mode. DFT relaxations from its two sides gave the structures before and after it. Those could stop at 0.05 eV/Å, so either may be a shelf and no true minimum.", "top_above_the_reactants_eV": {"rev-vdW-DF2": 0.75, "r²SCAN+rVV10": 0.69, "optB88-vdW": 0.7, "RPBE": 0.88, "range": "0.19 eV, 25% of their mean size (0.06 eV without RPBE)"}, "reaction_energy_eV": {"rev-vdW-DF2": -0.48, "r²SCAN+rVV10": -0.54, "optB88-vdW": -0.5, "RPBE": -0.47, "range": "0.07 eV, 14% of their mean size (0.06 eV without RPBE)", "signs": "agree"}, "rates": {"about": "By transition-state theory, at kT/h over the highest in free energy of the top and the two sides, with no tunnelling, diffusion or count of equivalent paths. Where two fragments meet, a constant is per site, and is to be multiplied by both coverages. The adsorbate's atoms vibrate harmonically on a rigid slab, with imaginary modes and those under 50 cm⁻¹ raised to that, which understates the entropy of what is loosely bound.", "°C": [200, 300, 400], "forward": {"rev-vdW-DF2_zero_point_change_to_the_top_eV": -0.05, "rev-vdW-DF2_prefactor_over_the_top_at_300_°C_per_s": "8.4e+12", "log10_rate_constant_per_s": {"rev-vdW-DF2": [5.4, 6.8, 7.7], "r²SCAN+rVV10": [6.0, 7.3, 8.1], "optB88-vdW": [6.0, 7.2, 8.1], "RPBE": [4.0, 5.6, 6.7], "range": [2.0, 1.7, 1.4], "range_without_RPBE": [0.6, 0.5, 0.4]}}, "backward": {"rev-vdW-DF2_zero_point_change_to_the_top_eV": -0.01, "rev-vdW-DF2_prefactor_over_the_top_at_300_°C_per_s": "5.4e+12", "log10_rate_constant_per_s": {"rev-vdW-DF2": [-0.3, 2.0, 3.6], "r²SCAN+rVV10": [-0.3, 2.0, 3.6], "optB88-vdW": [0.2, 2.4, 3.9], "RPBE": [-1.5, 1.0, 2.8], "range": [1.7, 1.4, 1.1], "range_without_RPBE": [0.5, 0.4, 0.3]}}}, "in_rev-vdW-DF2": {"apart": {"Mo(C2H4)F4*": "Mo to 4 Mo; C to 3 Mo; H to 1 Mo (×2); C to 1 Mo; F to 1 Mo (×3)", "MoF4*": "Mo to 4 Mo; F to 1 Mo (×4)", "C2H4*": "C to 2 Mo; H to 1 Mo (×2); C to 3 Mo"}, "along_the_path": {"before": {"eV_against_the_top_on_the_structures_mesh": -0.68, "parting_Mo1–C5_Å": 2.39, "bonded": "Mo to 4 Mo; C to 3 Mo; H to 1 Mo; C to 1 Mo; F to 1 Mo (×3)"}, "top": {"eV_against_the_top_on_the_structures_mesh": 0.0, "parting_Mo1–C5_Å": 3.53, "bonded": "Mo to 3 Mo; C to 3 Mo; H to 1 Mo (×2); C to 2 Mo; F to 2 Mo (×2); F to 1 Mo"}, "after": {"eV_against_the_top_on_the_structures_mesh": -1.33, "parting_Mo1–C5_Å": 4.64, "bonded": "Mo to 4 Mo; C to 3 Mo; H to 1 Mo; C to 2 Mo; F to 1 Mo (×3)"}}, "at_the_top": {"bonds_to_the_slab_Å": {"Mo1–Mo(s)": [2.43, 2.62, 3.01], "C2–Mo(s)": [2.34, 2.41, 2.51], "H4–Mo(s)": [2.01], "C5–Mo(s)": [2.21, 2.39], "H6–Mo(s)": [2.06], "F9–Mo(s)": [2.32, 2.34], "F10–Mo(s)": [2.29], "F11–Mo(s)": [2.36, 2.37]}, "own_bonds_Å": {"C2–H4": 1.16, "C2–C5": 1.5, "C5–H6": 1.15, "Mo1–F8": 1.9, "Mo1–F9": 2.07, "Mo1–F10": 2.09, "Mo1–F11": 2.15}, "bader_charge_e": -2.17, "bader_charges_e": {"Mo1": 1.34, "C2": -0.45, "C5": -0.37, "F8": -0.64, "F9": -0.71, "F10": -0.71, "F11": -0.72}, "work_function_eV": {"clean": 4.84, "with_it": 4.79}, "d_band_centre_of_the_bonded_atoms_when_clean_eV": -0.21, "largest_move_of_a_slab_atom_Å": 0.13, "wavenumbers_cm-1": "6 64 95 142 160 163 170 179 193 199 212 244 262 328 348 386 397 400 469 590 632 682 838 938 1012 1072 1094 1374 1403 2334 2486 2960 3029", "structure_Å": "Mo1 0.00 0.00 2.09; C2 -2.63 -2.69 1.78; H3 -1.84 -2.93 2.51; H4 -3.42 -3.52 1.95; C5 -3.26 -1.34 1.92; H6 -4.39 -1.44 2.06; H7 -2.92 -0.69 2.74; F8 -0.82 -1.14 3.37; F9 1.18 1.69 1.86; F10 1.84 -1.00 2.07; F11 -1.55 1.48 2.00; Mo(s) -2.01 -1.06 0.12; Mo(s) 0.76 -1.10 0.06; Mo(s) -0.24 1.61 0.03; Mo(s) -1.07 -3.60 0.03; Mo(s) -3.80 -3.61 -0.02; Mo(s) -4.77 -0.94 0.10; Mo(s) 2.59 1.55 0.00; Mo(s) -2.91 1.63 0.08"}}, "doubts": ["Some of these results are doubtful; see the notes after them."], "notes_on_the_results": {"doubts": ["On a rigid slab the saddle has no imaginary mode, so its lowest one is left out of the rates."]}, "run_times": ["a search for a fragment's poses with the learned potential PET-MAD (75 atoms): 535 s on 16 vCPUs (AMD EPYC).", "a search for a step's saddles with the learned potential PET-MAD (75 atoms): 1,524 s on 16 vCPUs (Intel Xeon).", "rev-vdW-DF2 search for a saddle and its ends in our DFT code, with the learned potential PET-MAD choosing the steps (75 atoms): 931 s on 16 vCPUs (AMD EPYC).", "rev-vdW-DF2 relaxation of a slab in our DFT code (64 atoms): 29 s on 16 vCPUs (AMD EPYC).", "rev-vdW-DF2 single point on a slab in our DFT code, with a search for lower electronic states, 3 runs (64 to 75 atoms): 20 to 325 s each on 16 vCPUs (AMD EPYC).", "r²SCAN+rVV10 single point on a slab in our DFT code, with a search for lower electronic states, 2 runs (64 to 75 atoms): 166 to 272 s each on 16 vCPUs (AMD EPYC, Intel Xeon).", "optB88-vdW single point on a slab in our DFT code, with a search for lower electronic states, 2 runs (64 to 75 atoms): 41 to 54 s each on 16 vCPUs (AMD EPYC).", "RPBE single point on a slab in our DFT code, with a search for lower electronic states, 2 runs (64 to 75 atoms): 45 to 223 s each on 16 vCPUs (AMD EPYC, Intel Xeon).", "searches for saddles and their ends with a learned potential, and not DFT (75 atoms): 26 s on one shared H100.", "rev-vdW-DF2 force constants of an adsorbate by finite differences in our DFT code, 2 runs (75 atoms): 552 to 592 s each on 16 vCPUs (AMD EPYC)."]}